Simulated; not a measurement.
{"formula": "CaPdF4", "space_group": "I4/mcm", "property": "surface energy and band edges", "of": {"face": "(1 1 2)", "termination": "F, with 2 F at 1.11 Å beneath it as cut"}, "method": {"name": "r²SCAN on a slab, with HSE06 for the band edges that are marked so", "program": "dft", "known_error": "In our tests on ten faces, ionisation energies were on average 0.4 eV off in HSE06 and 0.8 in r²SCAN, and up to 1.1 and 1.7 too low (MgO), and seven faces' affinities 0.3 and 0.4 eV off on average, and up to 0.9 and 1.2; the surface energy is untested."}, "notes": ["The band edges are the crystal's own, and leave out the face's states in the gap.", "The cut isn't flat, but goes round some atoms.", "The cut breaks 15.6 Ca–F (2.36 Å) bonds per nm², for the two new faces together.", "The slab is bare and stoichiometric. A learned potential (PET-OMat) chose its cut and starting positions, from which r²SCAN relaxed it, with its middle held. A reconstruction may have been missed.", "The remaining notes are on the crystal's structure and ground state.", "In our tests on compounds of Rh, Ir, Pd, Pt or Au with oxygen or a halogen, the gap in r²SCAN was typically 30 to 50% narrower than HSE06's, which may itself be too wide."], "caution": "The crystal's structure or ground state is in some doubt; see the notes after the results.", "values": {"surface_energy_J_per_m2": 0.77, "ionisation_energy_eV": 7.2, "electron_affinity_eV": 5.72, "ionisation_energy_hse06_eV": 8.44, "electron_affinity_hse06_eV": 5.01, "gap_at_face_eV": 0.84, "filled_surface_states_above_valence_top_eV": 0.64, "tensile_surface_stress_averaged_over_directions_N_per_m": -0.1, "outer_atoms_move_out_from_slab_middle_A": {"F": -0.03}}, "structure": {"cell": {"a": 5.529, "c": 10.53}, "sites": [["Ca", "4a", 0, 0, 0.25], ["Pd", "4d", 0, 0.5, 0], ["F", "16l", 0.1766, 0.6766, 0.136]], "relaxed_in": "r²SCAN", "starting_structure": "a calculated one from the Materials Project", "slab": {"atoms": 72, "thickness_A": 18.8, "surface_cell": {"a": 6.56, "b": 7.82, "gamma": 90.0}}}, "ground_state": {"method": "r²SCAN", "program": "dft", "energy_above_hull_meV_per_atom": 8, "magnetic_order": "none"}, "notes_on_the_results": {"notes": ["Another cut of this face gives 0.72 J/m².", "The remaining notes are on the crystal's structure and ground state.", "Learned potentials relaxed some other structures of this formula and put them higher, and DFT didn't calculate them, so one may still be lower."]}, "run_times": {"this_property": ["The learned potential PET-OMat, first guess at the structure, which DFT may not use (12 atoms): 12 s on 4 vCPUs (Intel Xeon).", "The learned potential PET-OMat, screening and relaxations of candidate slabs, 3 runs (at most 128 atoms): from 93 s (1 face) to 8.9 min (12 faces) on 16 vCPUs, summing to 12 min.", "r²SCAN relaxation in a fixed cell, 7 runs (cell with vacuum): from 10 s (36 atoms, 9 k-points, 3 steps) to 43 s (72 atoms, 12 k-points, 5 steps) on 16 vCPUs (AMD EPYC), summing to 3.3 min.", "r²SCAN relaxation in a fixed cell (24 atoms, 9 k-points, cell with vacuum, 4 steps): 24 s on 4 vCPUs (AMD EPYC).", "r²SCAN single point, 8 runs: from 12 s (12 atoms, 72 k-points) to 53 s (48 atoms, 6 k-points, cell with vacuum) on 4 vCPUs (AMD EPYC), summing to 3.9 min.", "r²SCAN single point, 7 runs (cell with vacuum): from 14 s (48 atoms, 9 k-points) to 46 s (72 atoms, 20 k-points) on 16 vCPUs (AMD EPYC), summing to 3.2 min.", "r²SCAN single point with band energies, 4 runs (cell with vacuum): from 26 s (36 atoms, 16 k-points, bands at 17 k-points) to 71 s (72 atoms, 20 k-points, bands at 16 k-points) on 16 vCPUs (AMD EPYC), summing to 3.9 min.", "r²SCAN single point with band energies, 2 runs (12 atoms, bands at 1 k-point): 8 s (75 k-points) and 9 s (5×5×5 k-mesh) on 4 vCPUs (AMD EPYC).", "HSE06 single point with band energies (12 atoms, 5×5×5 k-mesh, bands at 2 k-points): 29 s on 16 vCPUs (AMD EPYC).", "HSE06 single point, 4 runs (cell with vacuum): from 93 s (24 atoms, 9 k-points) to 46 min (48 atoms, 9 k-points) on 16 vCPUs, summing to 91 min.", "Together these used 31 vCPU-hours.", "These runs were for 4 cuts of its faces together."]}}